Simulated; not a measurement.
{"formula": "Mg7Si2O8(OH)6", "space_group": "P6_3", "property": "electric field gradients and quadrupole couplings", "method": {"name": "r²SCAN", "program": "dft", "known_error": "In our tests on 74 crystals, 83 quadrupole couplings of various elements lay typically 10% from the measured ones, and within 25% four times in five, though small ones can be far off."}, "notes": ["The gradients are for atoms at rest. Vzz is the tensor's principal value of largest size. A coupling is the size of eQVzz/h, for the isotope's tabulated quadrupole moment Q (Stone, IAEA, INDC(NDS)-0833, 2021). A site's number counts its element's sites in the structure's order.", "Our tests had no ²H. Where water or a CH₃, NH₃ or NH₄ group turns, a measured coupling is an average, and can be far smaller.", "The remaining notes are on the crystal's structure and ground state.", "The measured crystal that matches it was made under high pressure, and may be only metastable at normal pressure.", "The gap in r²SCAN is typically 20 to 30% too narrow, by our tests."], "structure": {"cell": {"a": 7.841, "c": 9.557}, "sites": [["Mg", "2b", "1/3", "2/3", 0], ["Mg", "6c", 0.0207, 0.2442, 0.9896], ["Mg", "6c", 0.0833, 0.4555, 0.7174], ["H", "6c", 0.0271, 0.6772, 0.8651], ["H", "6c", 0.1665, 0.4567, 0.1963], ["Si", "2a", 0, 0, 0.2004], ["Si", "2b", "1/3", "2/3", 0.4284], ["O", "2a", 0, 0, 0.37], ["O", "2b", "1/3", "2/3", 0.6023], ["O", "6c", 0.0277, 0.2011, 0.6256], ["O", "6c", 0.0984, 0.476, 0.118], ["O", "6c", 0.16, 0.708, 0.3696], ["O", "6c", 0.1684, 0.7309, 0.8625]], "relaxed_in": "r²SCAN", "starting_structure": "a measured one from the Crystallography Open Database"}, "values": {"sites": {"Mg1": {"Vzz_1e21_V_per_m2": 0.027, "asymmetry": 0.0, "Vzz_axis": "along c", "isotope": "25Mg", "quadrupole_coupling_size_MHz": 0.131, "highest_NQR_line_MHz": 0.039}, "Mg2": {"Vzz_1e21_V_per_m2": 0.74, "asymmetry": 0.27, "Vzz_axis": "at 71° to its shortest bond (to O)", "isotope": "25Mg", "quadrupole_coupling_size_MHz": 3.58, "highest_NQR_line_MHz": 1.06}, "Mg3": {"Vzz_1e21_V_per_m2": -1.83, "asymmetry": 0.49, "Vzz_axis": "towards a neighbouring O", "isotope": "25Mg", "quadrupole_coupling_size_MHz": 8.83, "highest_NQR_line_MHz": 2.54}, "H1": {"Vzz_1e21_V_per_m2": 4.03, "asymmetry": 0.05, "isotope": "2H", "quadrupole_coupling_size_MHz": 0.279, "highest_NQR_line_MHz": 0.212}, "H2": {"Vzz_1e21_V_per_m2": 3.73, "asymmetry": 0.03, "isotope": "2H", "quadrupole_coupling_size_MHz": 0.258, "highest_NQR_line_MHz": 0.195}, "Si1": {"Vzz_1e21_V_per_m2": -1.99, "asymmetry": 0.0}, "Si2": {"Vzz_1e21_V_per_m2": 0.52, "asymmetry": 0.0}, "O1": {"Vzz_1e21_V_per_m2": 4.77, "asymmetry": 0.0, "isotope": "17O", "quadrupole_coupling_size_MHz": 2.95, "highest_NQR_line_MHz": 0.886}, "O2": {"Vzz_1e21_V_per_m2": 5.12, "asymmetry": 0.0, "isotope": "17O", "quadrupole_coupling_size_MHz": 3.17, "highest_NQR_line_MHz": 0.95}, "O3": {"Vzz_1e21_V_per_m2": 4.66, "asymmetry": 0.31, "isotope": "17O", "quadrupole_coupling_size_MHz": 2.88, "highest_NQR_line_MHz": 0.849}, "O4": {"Vzz_1e21_V_per_m2": 11.6, "asymmetry": 0.15, "isotope": "17O", "quadrupole_coupling_size_MHz": 7.16, "highest_NQR_line_MHz": 2.14}, "O5": {"Vzz_1e21_V_per_m2": 5.03, "asymmetry": 0.13, "isotope": "17O", "quadrupole_coupling_size_MHz": 3.11, "highest_NQR_line_MHz": 0.93}, "O6": {"Vzz_1e21_V_per_m2": 12.4, "asymmetry": 0.22, "isotope": "17O", "quadrupole_coupling_size_MHz": 7.66, "highest_NQR_line_MHz": 2.28}}}, "ground_state": {"method": "r²SCAN", "program": "dft", "energy_above_hull_meV_per_atom": 0, "magnetic_order": "none"}, "run_times": {"this_property": ["r²SCAN single point with electric field gradients (58 atoms, 100 k-points): 19 s on 16 vCPUs (AMD EPYC)."]}}